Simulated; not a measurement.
{"formula": "LaNiPdP2", "space_group": "P4/nmm", "property": "optical response and colour of a metal", "method": {"name": "r²SCAN", "program": "dft", "known_error": "In our tests on 21 metals, its reflectance near 633 nm missed the measured one by 4 percentage points in the median, but by 19 to 28 in copper, TiN and AuAl₂, and in an earlier test by 38 in VN."}, "notes": ["The spectrum is that of independent particles, without local fields or spin–orbit coupling. The free electrons' damping isn't calculated, but taken as 0.1 eV. The transitions between bands are smeared by 0.1 eV, and their lifetimes, which would smooth peaks and dips, are left out.", "A reflectance is a flat surface's at normal incidence, and the colour is that of its mirror reflection in daylight. They and ε are means over polarisations. The film is free-standing and has that mean ε, and the sunlight is AM1.5G. The sphere is far smaller than the wavelength, and a value for a range is a mean over photon energy.", "r²SCAN misplaces the f levels of La, so the transitions from or to them are unreliable.", "The lowest plasmon is taken as the first energy at which ε₁ rises through zero with an ε₂ under 2, or under 5 if that zero is sharp. The strongest peak of energy loss can lie far higher. Over 8 eV ε₁ often grazes zero, so the plasmon can be many eV wide, and another zero could have counted. Its energy hasn't been tested against measurement."], "structure": {"origin_choice": 2, "cell": {"a": 4.209, "c": 9.367}, "sites": [["La", "2c", 0.25, 0.25, 0.2608], ["Ni", "2c", 0.25, 0.25, 0.6042], ["Pd", "2a", 0.75, 0.25, 0], ["P", "2b", 0.75, 0.25, 0.5], ["P", "2c", 0.25, 0.25, 0.8529]], "relaxed_in": "r²SCAN", "starting_structure": "a calculated one from the Open Quantum Materials Database"}, "values": {"unscreened_plasma_energy_of_free_electrons_eV": 3.54, "least_unscreened_plasma_energy_over_polarisations_eV": 2.7, "polarisation_of_plasmon_and_onset": "across c", "lowest_plasmon_eV": 16.3, "interband_onset_eV": null, "reflectance_percent": {"450 nm": 42, "550 nm": 43, "633 nm": 48, "650 nm": 47}, "permittivity_at_633_nm": {"ε1": 2.8, "ε2": 16}, "interband_ε2": {"0.5 eV": 51, "0.75 eV": 36, "1 eV": 35, "1.25 eV": 21, "1.5 eV": 14, "2 eV": 16, "3 eV": 12, "5 eV": 9.5}, "colour_CIELAB": {"L*": 72, "a*": 4, "b*": 2, "C*": 5}, "sunlight_absorbed_by_an_opaque_piece_percent": 48, "daylight_through_a_10_nm_film_percent": 33, "width_of_hyperbolic_range_eV": 0.0, "absorption_of_a_small_sphere_in_water_um2_per_um3": {"400 to 700 nm": 16, "700 to 1350 nm": 7.4}, "mean_interband_ε2_from_800_to_2500_nm": 30}, "ground_state": {"method": "r²SCAN", "program": "dft", "energy_above_hull_meV_per_atom": 0, "magnetic_order": "none"}, "notes_on_the_results": {"notes": ["The free electrons' plasma energy is 3.54 eV (3.9 across c and 2.7 along c). The plasmon is given for light polarised across c, where the crystal conducts best. That polarisation's ε₁ first rises through zero at 1.43 eV, but with an ε₂ of 13 that is too damped to count as a plasmon. The lowest zero that is sharp, or has little loss, is the plasmon at 16.30 eV.", "Up to 8 eV, the mean ε₂ of the transitions between bands has a local peak of 7.9 at 7.0 eV. For light polarised across c, the ε₂ of the transitions between bands is already over 1 at 0.3 eV, the lowest energy that is looked at, so no onset is given. A clear window, in which it stays under 1 just above the plasmon, is looked for only where the plasmon lies under 5 eV.", "At 633 nm, by axis, ε is 4.8 + 16i across c and −1.2 + 15i along c. Depending on the polarisation, it reflects 46% across c and 51% along c, a contrast of 5 points.", "The absorption of a small sphere of it in water has no strong, clear peak between 0.5 and 5 eV, but rises to 50 μm² per μm³ by 5 eV. The sphere's plasmon needs ε₁ near −3.5 and a small ε₂.", "From 4.92 eV to 5.76 eV, ε₁ is negative for one polarisation and positive for another, and that is the widest of several such stretches. But to count as hyperbolic it has to be larger in size than ε₂ in both, and no such range is 0.05 eV wide. Within that stretch it comes nearest at 5.17 eV, where ε is −0.81 + 9.0i across c and 0.68 + 7.7i along c."]}, "run_times": {"this_property": ["r²SCAN single point with independent-particle optics (10 atoms, 384 k-points, 94 empty bands): 38 min on 4 vCPUs (AMD EPYC)."]}}